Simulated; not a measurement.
{"formula": "SrTiSiO5", "space_group": "C2/c", "property": "point defect", "of": {"defect": "N on O's site", "site": ["O", "8f", 0.1892, 0.4262, 0.9047]}, "method": {"name": "DD-RSH-CAM supercell at one k-point, with the atoms held where r²SCAN left them after a search in PBEsol, and corrected for its size", "program": "VASP 6.6.1, with our DFT code for the band gap and the permittivities, and pydefect 0.10.1 for the correction", "known_error": "Four deep acceptors' levels were 0.4 to 1.2 eV deeper than measured."}, "notes": ["The remaining notes are on the crystal's structure and ground state.", "In a wide-gap oxide of Ti, V, Nb, Ta, Mo or W, the gap in r²SCAN is typically 0 to 15% below the measured edge of absorption, by our tests."], "caution": "Some of these results are doubtful; see the notes after them.", "values": {"host_band_gap_eV": 6.15, "stable_charges": [3, 2, -1], "further_charges_may_be_stable": true, "transition_levels": [{"charges": "+3/+2", "above_valence_band_eV": 2.3, "below_conduction_band_eV": 3.85}, {"charges": "+2/-1", "above_valence_band_eV": 3.28, "below_conduction_band_eV": 2.87}]}, "structure": {"cell": {"a": 6.701, "b": 8.917, "c": 7.115, "beta": 113.64}, "sites": [["Sr", "4e", 0, 0.3314, 0.25], ["Ti", "4a", 0, 0, 0], ["Si", "4e", 0, 0.6858, 0.25], ["O", "4e", 0, 0.0611, 0.25], ["O", "8f", 0.0929, 0.2091, 0.6133], ["O", "8f", 0.1892, 0.4262, 0.9047]], "relaxed_in": "r²SCAN", "starting_structure": "a calculated one from the Alexandria database"}, "ground_state": {"method": "r²SCAN", "program": "our DFT code", "energy_above_hull_meV_per_atom": 4, "magnetic_order": "none"}, "notes_on_the_results": {"notes": ["Charges from +3 to −1 were calculated, in a supercell of 80 atoms whose images lie 10.0 Å apart. There, at one mean-value k-point, away from Γ, VASP relaxed 17 defect structures with PBEsol, and then, with r²SCAN, the best at each charge that the defect held. A relaxation stops, often at its first step in the second functional, once it is predicted to gain under 4 meV more in the first or 8 meV in the second, and that gain is counted. One that runs out of steps may have up to 50 meV left. The size correction (after Kumagai and Oba) uses a static permittivity of 15 to over 200 by axis. Of three sites it is on the one that is lowest at a charge of −1, by 0.01 and 0.33 eV in PBEsol. Its other charges were started only there, and on another site its levels may differ.", "VASP then ran DD-RSH-CAM on five of the defect's structures and on the perfect cell, with the atoms held. Those are the states that were stable in r²SCAN or might become so, and the hybrid hasn't tested any other charge. The valence-band top is the perfect cell's highest level, moved by r²SCAN's step from its k-point to the true top, and the gap of 6.1 eV is DD-RSH-CAM's by our DFT code. DD-RSH-CAM's share of exact exchange falls from 100% at short range to 24% at long range, which is the inverse of the crystal's electronic permittivity, and is half way between at 0.3 Å. Where a band edge is made of d levels whose shell isn't full, DD-RSH-CAM's gap can be far too wide: by 1 to 3 eV in the monoxides from MnO to NiO (Liu et al., 2020, J. Phys.: Condens. Matter 32, 015502). In our tests it is 0.7 eV too wide in TiO₂, whose shell is empty, and in LiCoO₂, whose cobalt has no moment, it is 6.5 eV where HSE06 gives 4.2.", "As the Fermi level rises through the gap, the defect's charge goes from +3 to +2, then −1. (+3/+2) lies 2.30 eV above the valence-band top and 3.85 eV below the conduction-band bottom. (+2/−1) lies 3.28 eV above the valence-band top and 2.87 eV below the conduction-band bottom. It takes more than one electron at once, but there the charge +1 lies 0.03 eV higher and 0 lies 0.02 eV higher, so near that a negative U isn't shown.", "Counting from the valence-band top, the study from r²SCAN's energies, in HSE06's gap of 4.5 eV, has (+3/+2) at 1.03 eV; (+2/−1) at 2.19 eV. That puts (+3/+2) 3.49 eV and (+2/−1) 2.33 eV below HSE06's conduction-band bottom.", "At a charge of −1, it has 1 Si at 1.69 Å, 1 Ti at 1.83 Å and 1 Sr at 2.56 Å, where O had 1 Si at 1.64 Å, 1 Ti at 2.02 Å and 1 Sr at 2.52 Å. At a charge of +2, with one unpaired electron and 89% of the atoms' spin on one N and one O, it has 1 O at 1.36 Å, 1 Si at 1.83 Å and 1 Ti at 2.11 Å, where O had 1 Si at 1.64 Å and 1 Ti at 2.02 Å, and lies 0.6 Å off the site, and one O atom has moved 0.9 Å towards the defect's site. At a charge of +3, it has 2 O at 1.44 to 1.48 Å, 1 Si at 1.79 Å and 1 Ti at 2.13 Å, where O had 1 Si at 1.64 Å and 1 Ti at 2.02 Å, and lies 0.7 Å off the site, and one O atom has moved 1.3 Å towards the defect's site.", "At a charge of +3, DD-RSH-CAM leaves a force of 1.0 eV/Å, net of any in the perfect cell, on an atom, so that state might gain up to some tenths of an eV by relaxing.", "No charge more positive than +3 was calculated, though it may reach one, so a level may be missing. Only the nearest neighbours are listed, so longer bonds may be left out.", "In the study in r²SCAN, the last hole at a charge of +3 is bound hardly more deeply, if at all, than one that traps itself in the perfect crystal, which gains 0.89 eV with its self-interaction avoided. So it may belong or pass to the host, and that charge may not be stable."]}, "run_times": {"this_property": ["Our DFT code, r²SCAN DFPT permittivity and Born charges with their ground state (16 atoms, 48 k-points, further k-points of its own for the field's response): 12 s on 16 vCPUs (AMD EPYC).", "Our DFT code, RPA@r²SCAN dielectric matrix at one q-point with its ground state (16 atoms, 3 k-points, 812 empty bands, 150 eV screening cutoff): 13 s on 16 vCPUs (AMD EPYC).", "Our DFT code, DD-RSH-CAM single point (16 atoms, 30 k-points): 26 s on 16 vCPUs (AMD EPYC).", "Our DFT code, DD-RSH-CAM's screened stand-in single point with band energies (16 atoms, 30 k-points, bands at 5 k-points): 56 s on 16 vCPUs (AMD EPYC).", "Our DFT code, r²SCAN single point (16 atoms, 48 k-points): 9 s on 4 vCPUs (AMD EPYC).", "Our DFT code, HSE06 single point with band energies (16 atoms, 30 k-points, bands at 5 k-points): 71 s on 16 vCPUs (AMD EPYC).", "Our DFT code, r²SCAN single point with band energies (16 atoms, 120 k-points, bands at 4 k-points): 14 s on 4 vCPUs (AMD EPYC).", "Our DFT code, r²SCAN DFPT Γ-point phonons, permittivity and Born charges with their ground state (16 atoms, 48 k-points, further k-points of its own for the field's response): 31 s on 16 vCPUs (AMD EPYC).", "Our DFT code, r²SCAN DFPT Γ-point phonons with their ground state (16 atoms, 192 k-points): 63 s on 16 vCPUs (AMD EPYC).", "pydefect, finite-size charge corrections, 22 runs: 2 to 4 s each on 4 vCPUs (Intel Xeon), summing to 61 s.", "Its runs, timed or not, include those on the perfect crystal, and the semilocal search for the defect's structures."]}}